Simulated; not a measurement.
{"formula": "LaIr2B2N", "space_group": "I4/mmm", "property": "plasma frequency and Fermi velocity", "method": {"name": "r²SCAN", "program": "The DFT code and BoltzTraP2 26.3.1", "known_error": "In our tests on 28 metals, its plasma frequencies missed the measured ones by 13% in the median and were mostly too high, most of all in the magnets Fe and FeSn, at 1.7 and 2.6 times the measured."}, "notes": ["BoltzTraP2 interpolated the bands from 4350 irreducible k-points. The sums over the Fermi surface are at 300 K, without spin–orbit coupling. The plasma frequency is Drude's, unscreened. All electrons are taken to have one mean free path λ, which isn't calculated. Correlations that make electrons heavier are left out."], "values": {"plasma_frequency_eV": 3.63, "rms_fermi_velocity_1e5_m_per_s": 6.26, "resistivity_times_mean_free_path_1e-16_ohm_m2": 25.6, "lowest_plasma_frequency_eV": 3.53, "highest_plasma_frequency_eV": 3.82, "resistivity_times_mean_free_path_along_best_axis_1e-16_ohm_m2": 23.9, "resistivity_times_mean_free_path_along_worst_axis_1e-16_ohm_m2": 26.5}, "structure": {"cell": {"a": 3.898, "c": 10.108}, "sites": [["La", "2a", 0, 0, 0], ["Ir", "4d", 0, 0.5, 0.25], ["B", "4e", 0, 0, 0.3537], ["N", "2b", 0, 0, 0.5]], "relaxed_in": "r²SCAN", "starting_structure": "a calculated one, made by putting other elements into a structure from the Materials Project or the Crystallography Open Database and relaxing it with the learned potential PET-OMat"}, "ground_state": {"method": "r²SCAN", "program": "dft", "energy_above_hull_meV_per_atom": 0, "magnetic_order": "none"}, "notes_on_the_results": {"notes": ["The plasma frequency is 3.53 eV in the ab plane and 3.82 along c, with a root mean square of 3.63. On their own k-mesh, these sums have 0.16 states per eV and atom at the Fermi level.", "The resistivity times λ is 26.5 × 10⁻¹⁶ Ω m² in the ab plane and 23.9 along c, with a harmonic mean of 25.6."]}, "run_times": {"this_property": ["r²SCAN single point with band energies, 6 runs (6 atoms, 576 k-points): from 10 s (bands at 100 k-points) to 15 s (bands at 320 k-points) on 4 vCPUs (AMD EPYC), summing to 79 s.", "r²SCAN single point with band energies, 4 runs (6 atoms, 576 k-points): from 7 s (bands at 625 k-points) to 13 s (bands at 2,175 k-points) on 16 vCPUs (AMD EPYC), summing to 45 s.", "BoltzTraP2, band interpolation and Boltzmann transport, 4 runs (6 atoms, 4 bands): from 7 s (264 irreducible k-points) to 27 s (1,635 irreducible k-points) on 4 vCPUs (AMD EPYC), summing to 56 s.", "BoltzTraP2, band interpolation and Boltzmann transport (6 atoms, 4 bands, 4,350 irreducible k-points): 98 s on 32 vCPUs (AMD EPYC).", "Together these used 73 vCPU-minutes."]}}